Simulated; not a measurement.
{"title": "On fluorinated β-Ga₂O₃(010), with 11.6 F per nm², one Ga atom takes 2 NH₃", "sort": "ligand addition", "process": "A model of a step in thermal atomic layer etching. Materials and reagents are varied systematically, so this pair needn't be a known or workable etch.", "surface": "fluorinated β-Ga₂O₃(010), with 11.6 F per nm². The reacting atom is one of the top Ga atoms, chosen for its bonds to F. It starts with 3 F and 2 O as neighbours, of which no F is terminal.", "notation": "Each energy is that of its equation's right side less the left, so it's negative where energy is released. What isn't in square brackets is a gas.", "series": [{"series": "On fluorides and fluorinated surfaces, a metal atom takes 2 NH₃", "what_changes": "the surface", "here": "fluorinated β-Ga₂O₃(010), with 11.6 F per nm²"}, {"series": "On fluorinated β-Ga₂O₃(010), with 11.6 F per nm², one Ga atom takes 2 of a neutral base", "what_changes": "the ligand", "here": "NH₃"}, {"series": "On fluorinated β-Ga₂O₃(010), with 11.6 F per nm², one Ga atom takes one NH₃ after another", "what_changes": "their number", "here": 2}], "method": {"slab": "The slab was cut from the bulk crystal, with 6 planes, of which the lowest 2 are held. Some of the top layer's O were each exchanged for two F, at places that were sought with the learned potential PET-MAD and ranked in r²SCAN+rVV10. Its back has the same ending, which is held too. For this record DFT relaxed all but the 48 held atoms of the slab's 136 (Ga₄₈O₅₆F₃₂), in a periodic cell of 11.59 by 12.21 Å at 104° (1.37 nm²) that is 30 Å high.", "dft": "Plane-wave PAW DFT in our DFT code, with a cutoff of 570 eV (around which the plane waves fade out), the Γ point alone, Gaussian smearing of 0.02 eV and a dipole correction. Each gas is one molecule in a box, at the same cutoff. Structures were converged on r²SCAN+rVV10's own forces, to 0.03 eV/Å unless a doubt says otherwise, by our optimiser, in which a learned potential only chooses the next point. Each energy is then a single point with a search for lower electronic states, magnetic ones included. The values in HSE06-D3(BJ), rev-vdW-DF2, RPBE and ωB97M-V are such single points on r²SCAN+rVV10's structures, and not those methods' own minima or saddles. RPBE has no dispersion term, so can put a state that dispersion binds, as it does a large adsorbed molecule, far too high.", "search": "Each changed surface was searched with the potential PET-MAD-S 1.6, learned from r²SCAN without spin, with D3(BJ) added, in 144 to 624 relaxations from random starts, short hot dynamics, ligands placed anew and hops of anions. Only forms in which every ligand is whole and bonded to the reacting atom, and no other metal atom has moved by over 1.6 Å, were counted. Those counts include a deeper search, from new starts and with more moves of anions, for the surface with 2 NH₃ on its Ga atom and the surface without its Ga atom and 3 F. The vacancy was also searched without the limit on moves. Molecules' shapes and spins were searched with the learned potential OrbMol-v2. DFT relaxed the lowest one or few of each, and its own lowest is given. A lower form may exist."}, "known_errors": ["This sort of step hasn't been checked against measurements on surfaces.", "A search with twice the effort and another seed led DFT to a form of one of the changed surfaces over 0.1 eV lower in 11 of 46 repeated cases (by up to 1.33 eV). Those repeats were made without any deeper search. On halides, slabs with 1.5 to 2.1 times the atoms changed 12 cases' energies by 0.076 eV on average (2.1% of their mean size), and by at most 0.22. VASP, on the same structures and where it found the same total moments, changed 26 cases' energies by 0.035 eV on average (1.3% of their mean size), and by at most 0.18. A finer k-mesh changed 24 cases' energies by 0.007 eV on average (0.2% of their mean size), and by at most 0.08.", "With two or more ligands on the atom, one search alone can miss a far lower form. ", "Molecules and crystals passed our check of the changes between like cases, against measured or tabulated enthalpies, which include the vibrations that these energies lack. r²SCAN+rVV10's mean errors, with their shares of the enthalpies' mean size, were 0.17 eV (5%) for 19 sublimations of halides, 0.10 eV (9%) for 13 gaseous dimers and adducts, 0.31 eV (33%) for 9 gas reactions that each exchange two to four F for Cl (half of it from InF₃ alone) and 0.33 eV (35%) for 4 reactions that form gaseous acetylacetonates. In the first two groups its values mostly lie above the enthalpies. On r²SCAN+rVV10's structures the four shares were 4, 8, 50 and 52% in HSE06-D3(BJ); 11, 10, 39 and 46% in rev-vdW-DF2; 43, 42, 41 and 53% in RPBE; 4, 5, 35 and 24% in ωB97M-V.", "Energies are electronic ones, extrapolated to no smearing, with no zero-point, thermal or entropy terms and no spin–orbit coupling. They hold for this slab and coverage, and the slab's size wasn't varied for this case.", "These are differences between minima. No barrier was calculated, nor any decomposition of the ligands, and each gas is the one written molecule, though some would condense or form larger ones."], "values": [{"quantity": "energy to take up the last ligand", "definition": "[the surface with 1 NH₃ on its Ga atom] + NH₃ → [the surface with 2 NH₃ on its Ga atom]", "eV": {"r²SCAN+rVV10": -0.37, "HSE06-D3(BJ)": -0.33, "rev-vdW-DF2": -0.23, "RPBE": 0.34, "ωB97M-V": -0.24}, "agreement": "The 4 methods with dispersion agree on the sign, and span 0.14 eV, or 38% of r²SCAN+rVV10's value. RPBE, without dispersion, has the opposite sign to r²SCAN+rVV10."}, {"quantity": "energy for the atom to leave with its ligands", "definition": "[the surface with 2 NH₃ on its Ga atom] → [the surface without its Ga atom and 3 F] + GaF₃(NH₃)₂", "eV": {"r²SCAN+rVV10": 4.8, "HSE06-D3(BJ)": 4.27, "rev-vdW-DF2": 3.77, "RPBE": 1.41, "ωB97M-V": 4.65}, "agreement": "The 4 methods with dispersion agree on the sign, and span 1.03 eV, or 21% of r²SCAN+rVV10's value. RPBE, without dispersion, has the same sign as r²SCAN+rVV10."}, {"quantity": "energy for the atom to leave as its plain halide", "definition": "[the starting surface] → [the surface without its Ga atom and 3 F] + GaF₃", "eV": {"r²SCAN+rVV10": 4.97, "HSE06-D3(BJ)": 4.35, "rev-vdW-DF2": 3.98, "RPBE": 2.21, "ωB97M-V": 4.9}, "agreement": "The 4 methods with dispersion agree on the sign, and span 0.99 eV, or 20% of r²SCAN+rVV10's value. RPBE, without dispersion, has the same sign as r²SCAN+rVV10."}, {"quantity": "energy of the whole removal from this site", "definition": "[the starting surface] + 2 NH₃ → [the surface without its Ga atom and 3 F] + GaF₃(NH₃)₂", "eV": {"r²SCAN+rVV10": 2.22, "HSE06-D3(BJ)": 1.78, "rev-vdW-DF2": 1.56, "RPBE": 0.29, "ωB97M-V": 2.29}, "agreement": "The 4 methods with dispersion agree on the sign, and span 0.73 eV, or 33% of r²SCAN+rVV10's value. RPBE, without dispersion, has the same sign as r²SCAN+rVV10."}, {"quantity": "energy of the vacancy's healing", "definition": "[the surface without its Ga atom and 3 F] → [the surface without its Ga atom and 3 F, with its other metal atoms free to change sites]", "eV": {"r²SCAN+rVV10": -1.22, "HSE06-D3(BJ)": -1.05, "rev-vdW-DF2": -0.94, "RPBE": -0.64, "ωB97M-V": -1.12}, "agreement": "The 4 methods with dispersion agree on the sign, and span 0.28 eV, or 23% of r²SCAN+rVV10's value. RPBE, without dispersion, has the same sign as r²SCAN+rVV10."}], "notes": ["In the search for the surface with 2 NH₃ on its Ga atom, the learned potential met a form 1.23 eV below its own lowest, in which a ligand was no longer bonded to the reacting atom, and which DFT didn't calculate. That form was passed over, so the state may be metastable.", "With 2 NH₃, 1 of the surface's own F has gone to a new site, and that state's energy includes this, on which the methods can differ much.", "The energies of leaving and removal are to the vacancy at the atom's own site. Adding the energy of healing gives them once its neighbours have moved."], "states": {"about": "All of these are r²SCAN+rVV10's, unless a key names another method. An atom's number is its place in the cell, and a bonded neighbour is any atom within about 1.3 times the sum of the covalent radii. A slab's gap and edges are those of the whole thin slab at its k-points, surface states and underside included, so they aren't the material's own. Where a molecule has no bound empty level, its LUMO is a state of its box. The dipole is the whole cell's, and is positive where its positive end is on top. Numbers differ from state to state. Positions are those of the reacting atom, its ligands and their bonded neighbours, or of the atoms around a vacancy, with the vacuum along +z.", "each": [{"state": "the starting surface", "formula": "Ga₄₈O₅₆F₃₂", "bonded_neighbours_Å": {"Ga125": "O102 1.85, O116 1.87, F109 1.93, F131 1.94, F129 1.98"}, "bonds_that_tie_it_to_the_surface_Å": {"Ga125": [1.85, 1.87, 1.93, 1.94, 1.98]}, "bader_charges_e": {"Ga125": 2.11}, "gap_eV": {"r²SCAN+rVV10": 3.34, "HSE06-D3(BJ)": 4.58}, "band_edges_from_the_vacuum_eV": {"r²SCAN+rVV10": {"highest_filled": -8.92, "lowest_empty": -5.59}, "HSE06-D3(BJ)": {"highest_filled": -9.83, "lowest_empty": -5.24}}, "dipole_e_Å": 0.0, "positions_Å": "O102 4.33 -0.01 13.62; F109 5.69 2.14 14.81; O116 2.88 2.11 14.84; Ga125 4.26 0.91 15.23; F129 5.79 0.00 16.08; F131 2.89 0.00 16.27"}, {"state": "the surface with 1 NH₃ on its Ga atom", "formula": "Ga₄₈NH₃O₅₆F₃₂", "other_starts_relaxed_by_dft_lie_higher_by_eV": [0.0, 0.0], "bonded_neighbours_Å": {"Ga125": "O116 1.85, O102 1.88, N137 1.97, F109 2.00, F131 2.00"}, "bonds_that_tie_it_to_the_surface_Å": {"Ga125": [1.85, 1.88, 2.0, 2.0]}, "ligands'_bonds_to_metal_atoms_Å": ["NH₃: N137–Ga125 1.97"], "rise_from_its_starting_place_Å": 0.13, "bader_charges_e": {"Ga125": 2.03, "N137": -1.17, "sum over the ligands": 0.23}, "gap_eV": {"r²SCAN+rVV10": 3.4, "HSE06-D3(BJ)": 4.65}, "dipole_e_Å": 0.52}, {"state": "the surface with 2 NH₃ on its Ga atom", "formula": "Ga₄₈N₂H₆O₅₆F₃₂", "other_starts_relaxed_by_dft_lie_higher_by_eV": [0.0, 0.0, 0.07], "bonded_neighbours_Å": {"Ga125": "O116 1.88, O102 1.98, N141 2.02, N137 2.07, F109 2.04, F131 2.18"}, "bonds_that_tie_it_to_the_surface_Å": {"Ga125": [1.88, 1.98, 2.04, 2.18]}, "ligands'_bonds_to_metal_atoms_Å": ["NH₃: N137–Ga125 2.07", "NH₃: N141–Ga125 2.02"], "rise_from_its_starting_place_Å": 0.3, "bader_charges_e": {"Ga125": 2.0, "N137": -1.17, "N141": -1.21, "sum over the ligands": 0.31}, "gap_eV": {"r²SCAN+rVV10": 3.34, "HSE06-D3(BJ)": 4.6}, "band_edges_from_the_vacuum_eV": {"r²SCAN+rVV10": {"highest_filled": -8.0, "lowest_empty": -4.66}, "HSE06-D3(BJ)": {"highest_filled": -8.92, "lowest_empty": -4.33}}, "dipole_e_Å": 0.63, "positions_Å": "O102 4.25 0.07 13.78; F109 5.81 1.89 14.99; O116 2.80 2.17 14.87; Ga125 4.08 0.96 15.53; F131 2.24 0.15 16.38; N137 4.42 2.02 17.28; H138 5.36 1.87 17.62; H139 3.76 1.74 18.00; H140 4.27 3.03 17.12; N141 4.52 -0.65 16.67; H142 4.06 -1.47 16.24; H143 4.02 -0.50 17.54; H144 5.49 -0.91 16.89"}, {"state": "NH₃", "formula": "NH₃", "bader_charges_e": {"N1": -1.05}}, {"state": "the surface without its Ga atom and 3 F", "formula": "Ga₄₇O₅₆F₂₉", "other_starts_relaxed_by_dft_lie_higher_by_eV": [0.31], "bonded_neighbours_Å": {"Ga125": "F129 1.74, O103 1.90, O102 1.94, O115 1.96, O113 2.07", "O115": "Ga117 1.78, Ga99 1.89, Ga125 1.96", "O102": "Ga81 1.84, Ga98 1.87, Ga125 1.94", "Ga117": "F131 1.72, F110 1.94, O115 1.78, O90 1.88", "F129": "Ga125 1.74", "F127": "Ga124 1.72", "Ga97": "O112 1.91, O101 1.92, O85 1.93, O105 2.07, O73 2.13, F110 1.94", "Ga124": "F127 1.72, F109 1.87, O114 1.83, O101 1.87"}, "gap_eV": {"r²SCAN+rVV10": 3.19, "HSE06-D3(BJ)": 4.46}, "dipole_e_Å": -0.48, "positions_Å": "Ga97 4.27 13.74 13.60; O102 1.35 11.76 13.66; O115 -0.17 13.72 14.86; Ga117 1.11 14.94 15.05; Ga124 4.48 10.82 15.21; Ga125 -0.06 11.77 14.98; F127 4.19 11.77 16.62; F129 -0.16 11.69 16.72"}, {"state": "GaF₃(NH₃)₂", "formula": "GaN₂H₆F₃", "bonded_neighbours_Å": {"Ga1": "F3 1.79, F4 1.79, F2 1.79, N5 2.10, N9 2.10"}, "bader_charges_e": {"Ga1": 2.06, "F2": -0.78, "F3": -0.78, "F4": -0.78, "N5": -1.11, "N9": -1.11}, "homo_lumo_gap_eV": {"r²SCAN+rVV10": 7.09, "HSE06-D3(BJ)": 7.89}, "positions_Å": "Ga1 7.95 8.64 8.62; F2 7.84 7.42 7.31; F3 6.47 9.16 9.49; F4 9.53 9.34 9.06; N5 7.66 10.17 7.22; H6 8.46 10.79 7.22; H7 6.83 10.70 7.45; H8 7.56 9.77 6.29; N9 8.23 7.10 10.02; H10 7.48 7.12 10.71; H11 9.12 7.23 10.49; H12 8.23 6.21 9.55"}, {"state": "GaF₃", "formula": "GaF₃", "bonded_neighbours_Å": {"Ga1": "F4 1.72, F2 1.72, F3 1.72"}, "bader_charges_e": {"Ga1": 2.07, "F4": -0.69}}, {"state": "the surface without its Ga atom and 3 F, with its other metal atoms free to change sites", "formula": "Ga₄₇O₅₆F₂₉", "other_starts_relaxed_by_dft_lie_higher_by_eV": [0.27, 0.5], "bonded_neighbours_Å": {"Ga124": "O112 1.88, O114 1.89, O102 1.91, O103 1.95, F127 1.94", "O114": "Ga116 1.81, Ga124 1.89, Ga99 1.94", "O102": "Ga81 1.82, Ga98 1.89, Ga124 1.91", "Ga116": "F130 1.72, F126 1.92, O114 1.81, O90 1.85", "F127": "Ga125 1.87, Ga124 1.94", "Ga97": "O85 1.89, O111 1.89, O101 1.93, O105 2.02, O73 2.20, F126 1.94", "Ga98": "O86 1.87, O112 1.88, O102 1.89, O107 1.96, O74 1.98", "Ga125": "F128 1.86, F127 1.87, F110 1.90, F109 1.90, O103 2.02, O104 2.03"}, "gap_eV": {"r²SCAN+rVV10": 3.37, "HSE06-D3(BJ)": 4.61}, "dipole_e_Å": -0.31}]}, "run_times": ["r²SCAN+rVV10 relaxation in our DFT code, with the learned potential PET-MAD choosing the steps, 14 runs (132 to 144 atoms): 33 to 368 s each on 16 vCPUs (AMD EPYC, Intel Xeon).", "r²SCAN+rVV10 single point in our DFT code, with a search for lower electronic states, 14 runs (132 to 144 atoms): 56 to 248 s each on 16 vCPUs (AMD EPYC, Intel Xeon).", "search for low forms with the learned potential PET-MAD and D3(BJ), 5 runs (132 to 144 atoms): 1,295 to 3,892 s each on 16 vCPUs (AMD EPYC, Intel Xeon).", "search for low forms with the learned potential PET-MAD and D3(BJ), 3 runs (132 to 136 atoms): 1,759 to 1,982 s each on 32 vCPUs (AMD EPYC, Intel Xeon).", "rev-vdW-DF2 single point in our DFT code, with a search for lower electronic states, 5 runs (132 to 144 atoms): 44 to 88 s each on 16 vCPUs (AMD EPYC, Intel Xeon).", "RPBE single point in our DFT code, with a search for lower electronic states, 5 runs (132 to 144 atoms): 32 to 62 s each on 16 vCPUs (AMD EPYC, Intel Xeon).", "HSE06-D3(BJ) single point in our DFT code, with a search for lower electronic states, 3 runs (132 to 136 atoms): 14 to 20 s each on one H200.", "ωB97M-V single point in our DFT code, with a search for lower electronic states, 3 runs (132 to 136 atoms): 28 to 46 s each on one H200.", "HSE06-D3(BJ) single point in our DFT code, with a search for lower electronic states, 2 runs (140 to 144 atoms): 408 to 461 s each on 16 vCPUs (AMD EPYC, Intel Xeon).", "ωB97M-V single point in our DFT code, with a search for lower electronic states, 2 runs (140 to 144 atoms): 1,238 to 1,344 s each on 16 vCPUs (Intel Xeon).", "search for a molecule's low forms with the learned potential OrbMol-v2, 3 runs (4 to 12 atoms): 16 to 38 s each on 8 vCPUs (AMD EPYC).", "r²SCAN+rVV10 relaxation of a molecule in our DFT code, with the learned potential OrbMol-v2 choosing the steps, 3 runs (4 to 12 atoms): 15 to 21 s each on 16 vCPUs (AMD EPYC).", "r²SCAN+rVV10 single point of a molecule in our DFT code, with a search for lower electronic states, 3 runs (4 to 12 atoms): 29 to 103 s each on 8 vCPUs (AMD EPYC, Intel Xeon).", "rev-vdW-DF2 single point of a molecule in our DFT code, with a search for lower electronic states, 3 runs (4 to 12 atoms): 20 to 109 s each on 8 vCPUs (AMD EPYC, Intel Xeon).", "RPBE single point of a molecule in our DFT code, with a search for lower electronic states, 3 runs (4 to 12 atoms): 10 to 40 s each on 8 vCPUs (AMD EPYC, Intel Xeon).", "HSE06-D3(BJ) single point of a molecule in our DFT code, with a search for lower electronic states, 2 runs (4 atoms): 23 s each on 8 vCPUs (AMD EPYC).", "ωB97M-V single point of a molecule in our DFT code, with a search for lower electronic states, 2 runs (4 atoms): 61 to 68 s each on 8 vCPUs (AMD EPYC).", "HSE06-D3(BJ) single point of a molecule in our DFT code, with a search for lower electronic states (12 atoms): 31 s on 16 vCPUs (AMD EPYC).", "ωB97M-V single point of a molecule in our DFT code, with a search for lower electronic states (12 atoms): 71 s on 16 vCPUs (AMD EPYC)."]}